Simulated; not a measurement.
{"formula": "Zr2Cu4As5", "space_group": "I4/mmm", "property": "Bader charges", "method": {"name": "r²SCAN, with Bader's analysis of the density", "program": "our DFT code", "known_error": "In our tests on over 100 crystals, our DFT code's and VASP's mean charges of an element differed by 0.01 e in the median, and by about 0.3 e at most, in perchlorates, where our DFT code's match a calculation with all the electrons."}, "notes": ["Sites are numbered by element in the order of the structure's list, and are given only where an element's atoms differ by 0.05 e or more.", "A Bader charge is not an oxidation state: in a salt it's usually smaller, and in an alloy it also counts how the atoms share the space.", "Our own script averages the atoms' charges, and gives any maximum of the density on a bond between two like atoms of a non-metal or metalloid to those atoms.", "Electrons between the atoms, as in an electride, count as an atom's unless the density has a maximum there."], "structure": {"cell": {"a": 3.804, "c": 24.973}, "sites": [["Zr", "4e", 0, 0, 0.1661], ["Cu", "8g", 0, 0.5, 0.0621], ["As", "2a", 0, 0, 0], ["As", "4d", 0, 0.5, 0.25], ["As", "4e", 0, 0, 0.3733]], "relaxed_in": "r²SCAN", "starting_structure": "a calculated one, made by putting other elements into a structure from the Materials Project or the Crystallography Open Database and relaxing it with the learned potential PET-OMat"}, "values": {"mean_charges_e": {"Zr": 1.68, "Cu": 0.2, "As": -0.83}, "charges_of_unlike_sites_e": {"As1": -0.59, "As2": -0.66, "As3": -1.12}, "mean_basin_volumes_Å3": {"Zr": 14.1, "Cu": 12.7, "As": 20.3}}, "ground_state": {"method": "r²SCAN", "program": "our DFT code", "energy_above_hull_meV_per_atom": 36, "magnetic_order": "none"}, "run_times": {"this_property": ["Our DFT code, r²SCAN single point with Bader charges (11 atoms, 484 k-points): 36 s on 4 vCPUs (AMD EPYC)."]}}